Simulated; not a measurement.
{"formula": "Na4Rh3VS8", "space_group": "R-3m", "property": "relaxed structure and formation energy", "method": {"name": "r²SCAN", "program": "dft", "known_error": "On compounds other than oxides and halides in our tests, it missed measured formation enthalpies by 0.06 eV per atom and volumes by 1.6% on average. Its competing phases and elements may have used any of our builds. Put on one zero, their energies agreed within 0.13 meV per atom in nine of ten, but about one magnetic run in fifty ended in another state."}, "notes": ["A learned potential took the relaxation's first steps, and DFT finished it. No distortion of lower symmetry was looked for, except any that an order of spins or orbitals brings, so the crystal may be unstable against one.", "The hull is built from a list of measured and predicted phases of these elements, in the same method. Most of those were relaxed by a learned potential and then loosely by DFT, which in a few left the potential's cell as it was.", "In our tests the cohesive energies of 22 transition metals missed by 0.4 eV per atom on average, and a compound carries its elements' errors in proportion.", "A label such as Na1 counts that element's sites, in the structure's order.", "The formation energy is relative to bcc Na, fcc Rh, bcc V and orthorhombic S₈.", "Our list of phases has no other structure of this formula, so none was compared.", "r²SCAN can choose the wrong magnetic order, or give one to a crystal that really has none."], "caution": "Some of these results are doubtful; see the notes after them.", "values": {"formation_energy_eV_per_atom": -1.016, "energy_above_hull_meV_per_atom": 21, "cohesive_energy_eV_per_atom": 4.07, "band_gap_eV": 0.59, "density_g_per_cm3": 4.13, "volume_Å3_per_atom": 17.79, "magnetic_order": "antiferromagnetic", "kind_of_order_is_decided_in_this_method": true, "net_moment_μB_per_formula_unit": 0.0, "dimensions_of_bonding": 3, "is_polar": false, "nearest_neighbours_Å": {"Rh–S": 2.4, "V–S": 2.46, "Na–S": 2.8}, "neighbours": {"Na1": "6 S at 2.80 Å [NaS₆ octahedron, angles 78 to 102°]", "Na2": "6 S (4 at 2.84 and 2 at 2.87 Å) [NaS₆ octahedron, angles 78 to 102°]", "Rh": "6 S (2 at 2.40 and 4 at 2.41 Å) [RhS₆ octahedron, angles 83 to 97°]", "V": "6 S at 2.46 Å [VS₆ octahedron, angles 84 to 96°]", "S1": "3 Rh at 2.40 Å and 3 Na at 2.87 Å", "S2": "2 Rh at 2.41 Å, 1 V at 2.46 Å and 3 Na (1 at 2.80 and 2 at 2.84 Å)"}, "shortest_distances_of_other_pairs_Å": {"Na–Na": 3.6, "Rh–Rh": 3.6, "Rh–V": 3.6, "Na–Rh": 3.79, "Na–V": 3.79}, "lowest_mixture_of_other_formulas": [{"formula": "NaRhS2", "space_group": "P-3m1", "share_of_atoms": 0.75, "formation_energy_eV_per_atom": -0.941, "structure_is_from": "Alexandria"}, {"formula": "NaVS2", "space_group": "R-3m", "share_of_atoms": 0.25, "formation_energy_eV_per_atom": -1.327, "structure_is_from": "the Materials Project"}], "energy_above_that_mixture_meV_per_atom": 21}, "structure": {"cell": {"a": 7.204, "c": 18.997}, "sites": [["Na", "3a", 0, 0, 0], ["Na", "9e", 0.5, 0, 0], ["Rh", "9d", 0.5, 0, 0.5], ["V", "3b", 0, 0, 0.5], ["S", "6c", 0, 0, 0.2294], ["S", "18h", 0.1641, 0.8359, 0.1007]], "relaxed_in": "r²SCAN", "before_relaxation": {"source": "a calculated one from the Alexandria database", "space_group": "R-3m", "cell": {"a": 7.256, "c": 19.051}, "sites": [["Na", "3a", 0, 0, 0], ["Na", "9e", 0.5, 0, 0], ["Rh", "9d", 0.5, 0, 0.5], ["V", "3b", 0, 0, 0.5], ["S", "6c", 0, 0, 0.2289], ["S", "18h", 0.1651, 0.8349, 0.1016]]}}, "notes_on_the_results": {"notes": ["Through its 6 S, Na1 shares edges with 6 Na and 6 Rh, and corners with 6 V. Through its 6 S, Na2 shares edges with 6 Na, 4 Rh and 2 V, and corners with 6 Rh. Through its 6 S, Rh shares edges with 6 Na, 4 Rh and 2 V, and corners with 6 Na. Through its 6 S, V shares edges with 6 Na and 6 Rh, and corners with 6 Na.", "Whether the band gap is direct is left open, since the calculated cell, of 32 atoms, is nearly 8 copies of a smaller one, whose bands it folds together.", "Without a U, the gap in r²SCAN of a compound with moments on an open d shell can be several times too narrow."]}, "run_times": {"relaxation_and_ground_state": ["The learned potential PET-OMat, first guess at the structure, which DFT may not use (16 atoms): 8 s on 4 vCPUs (Intel Xeon).", "r²SCAN single point, 4 runs (16 atoms): from 9 s (4×4×4 k-mesh, light settings) to 29 s (5×5×5 k-mesh, spin-polarised) on 4 vCPUs (Intel Xeon), summing to 73 s.", "r²SCAN single point, 5 runs (spin-polarised): from 12 s (32 atoms, 32 k-points, light settings) to 74 s (32 atoms, 100 k-points) on 16 vCPUs (Intel Xeon), summing to 2.5 min.", "r²SCAN relaxation (16 atoms, 4×4×4 k-mesh, spin-polarised, 5 steps): 16 s on 16 vCPUs (Intel Xeon).", "r²SCAN single point with band energies, 2 runs (32 atoms, 100 k-points, spin-polarised): 92 s (bands at 28 k-points) and 1.7 min (bands at 80 k-points) on 16 vCPUs (Intel Xeon).", "Together these used 1.7 vCPU-hours."]}}